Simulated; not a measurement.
{"formula": "C18H16FNO2S2", "space_group": "P-1", "property": "refractive index and optical absorption", "method": {"name": "r²SCAN+rVV10 by independent particles, moved to HSE06's gap, without excitons, local fields, phonons or spin–orbit coupling", "program": "dft", "known_error": "In our tests on three crystals of molecules or rare-gas atoms the refractive index was 6 to 9% too high, partly because their relaxed cells are denser than the measured ones."}, "notes": ["Local fields, which are strong in a molecule or a molecular ion, would lower the index most along its bonds, and can halve the birefringence, though they hardly changed a carbonate's.", "The onsets rest on HSE06's gap, which is too narrow in such crystals, and leave out excitons, which lower a real edge and so take back much of that error, or reverse it. In our two tests, that gap lay 0.3 and 0.4 eV above the measured edge of absorption.", "Coordinates of k are in the reciprocal axes of the conventional cell.", "The remaining notes are on the crystal's structure and ground state.", "In a crystal of molecules, the gap in r²SCAN+rVV10 was typically 35 to 45% narrower than by G₀W₀ in our tests."], "structure": {"cell": {"a": 7.928, "b": 10.302, "c": 11.164, "alpha": 110.41, "beta": 103.88, "gamma": 101.14}, "sites": [["C", "2i", 0.0175, 0.3197, 0.083], ["C", "2i", 0.0402, 0.0325, 0.7503], ["C", "2i", 0.064, 0.6758, 0.0411], ["C", "2i", 0.0913, 0.7594, 0.8684], ["C", "2i", 0.1588, 0.0499, 0.3142], ["C", "2i", 0.2119, 0.3934, 0.1575], ["C", "2i", 0.2302, 0.5022, 0.4073], ["C", "2i", 0.2484, 0.7435, 0.1123], ["C", "2i", 0.256, 0.1061, 0.2451], ["C", "2i", 0.2517, 0.0719, 0.4464], ["C", "2i", 0.2607, 0.4655, 0.766], ["C", "2i", 0.2761, 0.8292, 0.9394], ["C", "2i", 0.3063, 0.4686, 0.2947], ["C", "2i", 0.3511, 0.819, 0.0599], ["C", "2i", 0.4399, 0.1846, 0.3064], ["C", "2i", 0.4352, 0.1486, 0.5085], ["C", "2i", 0.4547, 0.5101, 0.7757], ["C", "2i", 0.4714, 0.7941, 0.5616], ["H", "2i", 0.0166, 0.3822, 0.9171], ["H", "2i", 0.0319, 0.7686, 0.775], ["H", "2i", 0.0678, 0.1326, 0.7351], ["H", "2i", 0.0877, 0.0605, 0.8589], ["H", "2i", 0.1208, 0.9678, 0.7044], ["H", "2i", 0.0856, 0.4453, 0.3769], ["H", "2i", 0.187, 0.0871, 0.1412], ["H", "2i", 0.1794, 0.4961, 0.6926], ["H", "2i", 0.1793, 0.0254, 0.5001], ["H", "2i", 0.2087, 0.3475, 0.7289], ["H", "2i", 0.2416, 0.5162, 0.8631], ["H", "2i", 0.3067, 0.4801, 0.4899], ["H", "2i", 0.3084, 0.7388, 0.2078], ["H", "2i", 0.3588, 0.8922, 0.9025], ["H", "2i", 0.5145, 0.2283, 0.2524], ["H", "2i", 0.4937, 0.8378, 0.3903], ["O", "2i", 0.1556, 0.7037, 0.586], ["O", "2i", 0.162, 0.7298, 0.3727], ["N", "2i", 0.4914, 0.5207, 0.3295], ["S", "2i", 0.2391, 0.6909, 0.4818], ["S", "2i", 0.368, 0.3903, 0.0722], ["F", "2i", 0.4699, 0.1121, 0.869]], "relaxed_in": "r²SCAN+rVV10", "starting_structure": "a measured one from the Crystallography Open Database"}, "values": {"refractive_index_at_long_wavelengths": 1.81, "electronic_permittivity": 3.28, "refractive_index_at_589_nm": 1.87, "refractive_index_at_589_nm_by_polarisation": {"at 23° from b": 1.6, "at 13° from c": 1.91, "at 40° from a": 2.06}, "birefringence_at_long_wavelengths": 0.397, "birefringence_at_589_nm": 0.465, "abbe_number": 19, "onset_of_direct_absorption_at_1_per_μm_eV": 4.19, "onset_above_band_gap_eV": 0.03, "onset_of_direct_absorption_at_10_per_μm_eV": 4.2, "direct_absorption_at_589_nm_per_μm": 0, "efficiency_of_an_ideal_solar_cell_0.5_μm_thick_by_direct_absorption_percent": 0.0}, "ground_state": {"method": "r²SCAN+rVV10", "program": "dft", "energy_above_hull_meV_per_atom": 216, "magnetic_order": "none"}, "notes_on_the_results": {"notes": ["Every transition is moved up by 0.73 eV, which makes the least direct gap 4.19 eV, as in HSE06. The band gap in HSE06 is 4.16 eV, and without phonons nothing is absorbed between the two.", "The transition across r²SCAN+rVV10's least direct gap, at the zone-boundary point k = (0.5, 0, −0.5), is forbidden or nearly so: its Kane energy 2|p|²/m is under 0.01 eV. The first transition at that point whose mean Kane energy is 1 eV or more lies 0.07 eV higher. But absorption is strong just above that gap, so the transition across the least direct gap doesn't describe the edge.", "Some polarisation reaches 1 per μm at 4.19 eV, and at 4.46 eV all of them do, a spread of 0.27 eV. The first polarisation lies at 44° from a and the last at 12° from b, 84° apart.", "Up to 11 eV, the mean ε₂, smoothed by 0.1 eV, has peaks of 4.2 at 4.3 eV, 3.8 at 5.4 eV, 3.9 at 6.0 eV and 1.4 at 7.4 eV.", "The remaining notes are on the crystal's structure and ground state.", "Its volume ends 8% smaller than in the measured structure from which it began. The calculation leaves out thermal and zero-point expansion."]}, "run_times": {"this_property": ["HSE06 single point with band energies (80 atoms, 12 k-points, bands at 6 k-points): 44 s on 32 vCPUs (Intel Xeon).", "r²SCAN+rVV10 single point with independent-particle optics (80 atoms, 36 k-points, 316 bands, k·p interpolation between the k-points): 61 s on 16 vCPUs (AMD EPYC).", "r²SCAN+rVV10 single point with independent-particle optics (80 atoms, 36 k-points, 1 k-point for the optics, 112 empty bands): 45 s on 16 vCPUs (AMD EPYC).", "Together these used 52 vCPU-minutes."]}}